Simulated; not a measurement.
{"formula": "BaGaF5", "space_group": "P2_12_12_1", "property": "point defect", "of": {"defect": "Ba vacancy"}, "method": {"name": "r²SCAN supercell at one k-point, searched from several starting structures in PBEsol, corrected for its size, and set against HSE06's band edges", "program": "VASP 6.6.1, with our DFT code for the band edges and the permittivity, and pydefect 0.10.1 for the correction"}, "notes": ["Charges from +2 to −2 were calculated, in a supercell of 112 atoms whose images lie 11.4 Å apart. There, at one mean-value k-point, away from Γ, VASP relaxed 75 defect structures with PBEsol, and then, with r²SCAN, the best at each charge that the defect held. A relaxation stops, often at its first step in the second functional, once it is predicted to gain under 4 meV more in the first or 8 meV in the second, and that gain is counted. One that runs out of steps may have up to 50 meV left. The size correction (after Kumagai and Oba) uses a static permittivity of 8.8 to 9.1 by axis.", "Only the nearest neighbours are listed, so longer bonds may be left out.", "The remaining notes are on the crystal's structure and ground state.", "The gap of a halide in r²SCAN is typically 25 to 35% too narrow, by our tests."], "caution": "Some of these results are doubtful; see the notes after them.", "values": {"stable_charges": null, "transition_levels": null, "formation_energy_with_fermi_level_at_valence_band_top_eV": null, "formation_energy_with_fermi_level_in_mid_gap_eV": null}, "structure": {"cell": {"a": 4.93, "b": 5.679, "c": 13.933}, "sites": [["Ba", "4a", 0.2243, 0.1561, 0.1586], ["Ga", "4a", 0.1802, 0.1428, 0.4152], ["F", "4a", 0.0158, 0.8619, 0.002], ["F", "4a", 0.0356, 0.8945, 0.4846], ["F", "4a", 0.1189, 0.648, 0.1701], ["F", "4a", 0.1612, 0.0731, 0.8295], ["F", "4a", 0.1905, 0.6018, 0.8447]], "relaxed_in": "r²SCAN", "starting_structure": "a measured one from the Crystallography Open Database"}, "ground_state": {"method": "r²SCAN", "program": "our DFT code", "energy_above_hull_meV_per_atom": 0, "magnetic_order": "none"}, "notes_on_the_results": {"notes": ["The band edges are HSE06's, by our DFT code, 8.5 eV apart. Aligned by the mean electrostatic potential, HSE06's valence-band top lies 1.07 eV below r²SCAN's, and its conduction-band bottom 0.39 eV above r²SCAN's, whose gap is 7.08 eV with the supercell's settings. Unless it is said below, a deep level stays put while those edges move, so its depth changes by that edge's shift.", "The defect's levels aren't settled, since at a charge of 0 a run didn't finish or didn't settle.", "The study goes on without counting those runs of the defect, so none of the numbers below is settled. As the Fermi level rises through the gap, the defect's charge goes from 0 to −1, then −2. (0/−1) isn't settled: it comes out 0.13 eV above the valence-band top and 8.41 eV below the conduction-band bottom, but would move towards the trapped hole's level by as much as that one is too deep. The crossing (0/−2) doesn't depend on that, and lies 1.71 eV above the valence-band top. (−1/−2) lies 3.28 eV above the valence-band top and 5.26 eV below the conduction-band bottom: its hole traps itself on a pair of F that were 3.01 Å apart. That comes from the closed shell's own orbital, counted from the band edge, which avoids the self-interaction that spreads such a carrier. This level moves with that edge, so HSE06's shift is no part of its depth.", "At a charge of −2, its 12 nearest F (at first 2.65 to 3.18 Å away) move by up to 0.3 Å outwards. At a charge of 0, one F atom nearby moves 2.1 Å, and then has 2 F at 1.60 to 1.84 Å. At a charge of −1 the defect has the trapped hole. It is shared by two F, which close from 3.01 to 1.96 Å and hold 55% and 40% of its orbital.", "Formation energy, not settled: −0.43 eV with the Fermi level in mid-gap (4.69 eV at the valence-band top and −8.97 eV at the conduction-band bottom), under the conditions of growth that favour the defect most, with a chemical potential, counted from the element at 0 K, of −10.91 eV for Ba, in equilibrium with F₂ gas at 1000 K and 1 bar and solid GaF₃ from the Materials Project. Under the conditions that favour it least, it costs 6.45 eV more. Where the energy is below zero, the defect would form until it had moved the Fermi level.", "At a charge of −1 the defect can capture an electron from the conduction-band bottom, which frees 5.26 eV. Its luminescence isn't settled, since its levels aren't, so these numbers are only for information. The atoms then move, by 6.4 amu^½ Å in mass-weighted distance, and give 2.85 eV to phonons, so the emission peaks at 2.41 eV. Of that relaxation, 0.48 eV is the correction for the cell's size, mostly for the ions' polarisation beyond it. The motion and its forces are only those within the cell. By the forces that set off that motion, the phonons' mean energy is 55 meV, and so the Huang–Rhys factor is 52. That makes the band 0.93 eV wide at half its height in the cold, and 1.05 eV at 300 K. The two states' parabolas cross 0.51 eV up, which is the classical barrier to capture without light. Any error in HSE06's gap passes into these energies.", "At a charge of +2 and 0 at least one starting structure didn't settle, or rearranged the whole cell, and is left out. At a charge of 0 or above, the vacancy's holes can bond the anions around it in many ways. So further starting structures brought those anions together, or moved one towards the empty site. The most promising new structures, if any, were also relaxed in r²SCAN, and count where it finds them clearly lower. A still lower one isn't ruled out. At a charge of +1, r²SCAN's own state would be stable. It is left out, since this method can't put a further hole's energy on the same footing as the trapped first one's, so the defect may well turn positive.", "These further numbers aren't settled. A state at a charge of +1 isn't counted, since this method can't put a further, loosely held hole on the same footing as the trapped first one. If it is counted, then by r²SCAN's own states, at +2, +1, 0, −1 and −2, without the trapped one, (+1/0) lies 1.07 eV above the valence-band top.", "The remaining notes are on the crystal's structure and ground state.", "Learned potentials relaxed some other structures of this formula and put them higher, and DFT didn't calculate them, so one may still be lower."], "on_the_method": {"known_error": "This sort of defect wasn't checked systematically, but donors' levels deeper than 0.1 eV were 0.4 eV from measured ones on average, and anion vacancies' 0.6 eV; formation energies were 0.5 eV off for Schottky and Frenkel pairs, nearly all in halides, and a like calculation of neutral oxygen vacancies was 0.8 eV off."}}, "run_times": {"this_property": ["Our DFT code, r²SCAN single point (28 atoms, 24 k-points): 24 s on 4 vCPUs (AMD EPYC).", "Our DFT code, HSE06 single point with band energies (28 atoms, 18 k-points, bands at 1 k-point): 2.1 min on 16 vCPUs (AMD EPYC).", "Our DFT code, r²SCAN single point with band energies (28 atoms, 64 k-points, bands at 4 k-points): 36 s on 4 vCPUs (AMD EPYC).", "Our DFT code, r²SCAN DFPT Γ-point phonons, permittivity and Born charges with their ground state (28 atoms, 24 k-points, further k-points of its own for the field's response): 1.9 min on 16 vCPUs (AMD EPYC).", "pydefect, finite-size charge corrections, 47 runs: 2 to 4 s each on 4 vCPUs, summing to 2.0 min.", "Its runs, timed or not, include those on the perfect crystal, and any on an element, but not those behind its hull of competing phases."]}}